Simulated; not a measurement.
{"formula": "Sc2Ir2Zn", "space_group": "Immm", "property": "optical response and colour of a metal", "method": {"name": "r²SCAN", "program": "dft", "known_error": "In our tests on 21 metals, its reflectance near 633 nm missed the measured one by 4 percentage points in the median, but by 19 to 28 in copper, TiN and AuAl₂, and in an earlier test by 38 in VN."}, "notes": ["The spectrum is that of independent particles, without local fields or spin–orbit coupling. The free electrons' damping isn't calculated, but taken as 0.1 eV. The transitions between bands are smeared by 0.1 eV, and their lifetimes, which would smooth peaks and dips, are left out.", "A reflectance is a flat surface's at normal incidence, and the colour is that of its mirror reflection in daylight. They and ε are means over polarisations. The film is free-standing and has that mean ε, and the sunlight is AM1.5G. The sphere is far smaller than the wavelength, and a value for a range is a mean over photon energy. The dip is the lowest clear local minimum from 390 to 750 nm, and its place is only rough.", "The lowest plasmon is taken as the first energy at which ε₁ rises through zero with an ε₂ under 2, or under 5 if that zero is sharp. The strongest peak of energy loss can lie far higher. Over 8 eV ε₁ often grazes zero, so the plasmon can be many eV wide, and another zero could have counted. Its energy hasn't been tested against measurement."], "values": {"unscreened_plasma_energy_of_free_electrons_eV": 4.14, "least_unscreened_plasma_energy_over_polarisations_eV": 3.16, "polarisation_of_plasmon_and_onset": "along a", "lowest_plasmon_eV": 12.38, "interband_onset_eV": null, "reflectance_percent": {"450 nm": 46, "550 nm": 45, "633 nm": 48, "650 nm": 49}, "permittivity_at_633_nm": {"ε1": 2.3, "ε2": 16}, "dip_in_reflectance": {"wavelength_nm": 490, "reflectance_percent": 44}, "interband_ε2": {"0.5 eV": 37, "0.75 eV": 50, "1 eV": 31, "1.25 eV": 21, "1.5 eV": 17, "2 eV": 15, "3 eV": 17, "5 eV": 9.0}, "colour_CIELAB": {"L*": 73, "a*": 3, "b*": 0, "C*": 3}, "sunlight_absorbed_by_an_opaque_piece_percent": 46, "daylight_through_a_10_nm_film_percent": 31, "width_of_hyperbolic_range_eV": 0.0, "absorption_of_a_small_sphere_in_water_um2_per_um3": {"400 to 700 nm": 13, "700 to 1350 nm": 6.1}, "mean_interband_ε2_from_800_to_2500_nm": 32}, "structure": {"cell": {"a": 4.06, "b": 5.662, "c": 7.614}, "sites": [["Sc", "4i", 0, 0, 0.2967], ["Ir", "4g", 0, 0.2699, 0], ["Zn", "2b", 0, 0.5, 0.5]], "relaxed_in": "r²SCAN", "starting_structure": "a calculated one from the Alexandria database"}, "ground_state": {"method": "r²SCAN", "program": "dft", "energy_above_hull_meV_per_atom": 82, "magnetic_order": "none"}, "notes_on_the_results": {"notes": ["The free electrons' plasma energy is 4.14 eV (5.4 along a, 3.2 along b and 3.6 along c). The plasmon is given for light polarised along a, where the crystal conducts best. That polarisation's ε₁ first rises through zero at 2.61 eV, but with an ε₂ of 11 that is too damped to count as a plasmon. The lowest zero that is sharp, or has little loss, is the plasmon at 12.38 eV.", "Up to 8 eV, the mean ε₂ of the transitions between bands has local peaks of 50 at 0.7 eV and 18 at 3.4 eV. For light polarised along a, the ε₂ of the transitions between bands is already over 1 at 0.3 eV, the lowest energy that is looked at, so no onset is given. A clear window, in which it stays under 1 just above the plasmon, is looked for only where the plasmon lies under 5 eV.", "At 633 nm, by axis, ε is −4.4 + 17i along a, 4.9 + 17i along b and 6.5 + 13i along c. Depending on the polarisation, it reflects 57% along a, 47% along b and 41% along c, a contrast of 16 points.", "The absorption of a small sphere of it in water has no strong, clear peak between 0.5 and 5 eV, but rises to 59 μm² per μm³ by 5 eV. The sphere's plasmon needs ε₁ near −3.5 and a small ε₂.", "From 0.42 eV to 2.61 eV, ε₁ is negative for one polarisation and positive for another, and that is the widest of several such stretches. But to count as hyperbolic it has to be larger in size than ε₂ in both, and no such range is 0.05 eV wide. Within that stretch it comes nearest at 0.60 eV, where ε is −36 + 73i along a, 20 + 48i along b and 0.56 + 34i along c."]}, "run_times": {"this_property": ["r²SCAN single point with independent-particle optics (5 atoms, 768 k-points, 384-point k-mesh for the optics, 82 bands, k·p interpolation between the k-points): 74 s on 4 vCPUs (Intel Xeon)."]}}